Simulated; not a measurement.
{"formula": "NbNi2Zn", "space_group": "P4/mmm", "property": "electric field gradients and quadrupole couplings", "method": {"name": "r²SCAN", "program": "our DFT code", "known_error": "In our tests on 74 crystals, 83 quadrupole couplings of various elements lay typically 10% from the measured ones, and within 25% four times in five, though small ones can be far off."}, "notes": ["The gradients are for atoms at rest. Vzz is the tensor's principal value of largest size. A coupling is the size of eQVzz/h, for the isotope's tabulated quadrupole moment Q (Stone, IAEA, INDC(NDS)-0833, 2021).", "The gradient at Ni is less sure than the known error says. In our repeats of gradients over 0.3 × 10²¹ V/m² that passed our other checks, our DFT code's and VASP's sizes differed by over a quarter at 17 of 48 sites of Ni and 12 of 44 of Ir, against 4% of all others."], "caution": "Some of these results are doubtful; see the notes after them.", "structure": {"cell": {"a": 2.735, "c": 6.847}, "sites": [["Nb", "1a", 0, 0, 0], ["Ni", "2h", 0.5, 0.5, 0.2722], ["Zn", "1b", 0, 0, 0.5]], "relaxed_in": "r²SCAN", "starting_structure": "a calculated one from the Alexandria database"}, "values": {"sites": {"Nb": {"Vzz_1e21_V_per_m2": -3.15, "asymmetry": 0.0, "Vzz_axis": "along c", "isotope": "93Nb", "quadrupole_coupling_size_MHz": 24.4, "highest_NQR_line_MHz": 4.07}, "Ni": {"Vzz_1e21_V_per_m2": -0.66, "asymmetry": 0.0, "isotope": "61Ni", "quadrupole_coupling_size_MHz": 2.57, "highest_NQR_line_MHz": 1.28}, "Zn": {"Vzz_1e21_V_per_m2": -0.22, "asymmetry": 0.0, "isotope": "67Zn", "quadrupole_coupling_size_MHz": 0.644, "highest_NQR_line_MHz": 0.193}}}, "ground_state": {"method": "r²SCAN", "program": "our DFT code", "energy_above_hull_meV_per_atom": 46, "magnetic_order": "none"}, "notes_on_the_results": {"notes": ["By Löwdin's projections, Nb's d orbitals hold 4.49 electrons, and dxy + dx²−y² − (dxz + dyz)/2 − dz² is +0.21, with z along the axis of Vzz. These counts move charge from anions to cations, so they compare only between sites with like neighbours, and to about 0.03 electron. A positive imbalance makes Vzz more positive, but uneven p orbitals, which aren't counted, often outweigh it.", "At Ni and Zn, a coarser mesh of k-points may change the gradient by up to a quarter, or by 0.04 × 10²¹ V/m² where it is small.", "The remaining notes are on the crystal's structure and ground state.", "Another structure of this formula, one built by analogy with a form of NbCo₂Zn, in space group Fm-3m, lies 13 meV per atom below the crystal."]}, "run_times": {"this_property": ["Our DFT code, r²SCAN single point with electric field gradients (4 atoms, 19,404 k-points): 19 s on 16 vCPUs (Intel Xeon).", "Our DFT code, r²SCAN single point with electric field gradients (4 atoms, 7,744 k-points): 60 s on 4 vCPUs (Intel Xeon).", "Our DFT code, r²SCAN single point (4 atoms, 4,046 k-points): 32 s on 4 vCPUs (Intel Xeon).", "Together these used 11 vCPU-minutes."]}}